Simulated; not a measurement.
{"material": "In₀.₃₁₂₅Al₀.₆₈₇₅N/Al₀.₈₇₅Ga₀.₁₂₅N on GaN(0001)", "family": "junctions of wurtzite nitrides and oxides", "design": {"substrate": "GaN", "face": "0001", "first": "In0.3125Al0.6875N", "second": "Al0.875Ga0.125N"}, "junction": "In₀.₃₁₂₅Al₀.₆₈₇₅N/Al₀.₈₇₅Ga₀.₁₂₅N on GaN(0001)", "substrate": "GaN", "face": "0001", "method": "VASP 6.6.1, with our DFT code for larger cells. Each layer is strained to the substrate's lattice and relaxed in r²SCAN+rVV10. Its band edges are HSE06's, plus the shift that spin–orbit coupling gives the valence edge in r²SCAN. A superlattice of the two, relaxed in r²SCAN, lines them up. An alloy's conduction edge is the centre of its lowest unfolded valley. For the first layer, our DFT code then relaxed the small cell and several random ones of 256 atoms in r²SCAN+rVV10, under the same strain, and calculated their levels in HSE06. The random cells' mean edges take the place of the small cell's. They are lined up with that cell by the mean potential at their atoms. The two programs' energies are matched at the small cell's highest filled and lowest empty levels, and our DFT code's unfolded weights are scaled to match VASP's in the small cell. The superlattice, the spin–orbit shift and the structures that are shown are the small cell's.", "check_against_measurements": {"summary": "Against ten measured wurtzite junctions, all with GaN or ZnO as one side, changes in the barrier for holes were worse than predicting none. That comes from ScAlN on GaN, which missed a second-hand value (Jin et al., 2020, as quoted by Lonergan et al., 2026) by 0.79 eV. Our DFT code gives the same barrier within 0.01, and the cause is unchecked. Scandium was left out of these rules after that was seen. The other nine missed by 0.07 on average, where their measured barriers average only 0.11 and none is over 0.25, so they miss the bar too. Of four barriers for electrons, two came out at about half the measured value, and one at over twice it. Larger barriers are unchecked, and the gaps weren't scored.", "properties": {"barrier for electrons": {"bar": "missed, with only four measured junctions against the six needed, which were 0.18 eV off on barriers that average 0.33", "least_change_taken_as_resolved": "0.35 eV"}, "barrier for holes": {"bar": "missed, with an error in a change of 0.25 eV, or 0.09 without one junction with scandium, where predicting no change has 0.17 and the bar is half of that", "least_change_taken_as_resolved": "0.35 eV"}}, "failed": {"barrier for holes, counting one junction with scandium, which was then left out of the family": "an error in a change of 0.25 eV, against a bar of 0.09 and 0.17 for predicting no change"}}, "limits": "The atoms are at rest and the interfaces abrupt. Each layer is taken as coherent and uniform, whether or not it could be grown so. This method's gaps are mostly too small, by up to about 0.3 eV in cubic III–V compounds, 0.5 in cubic II–VI ones and 0.9 in ZnO, so it can close a narrow gap that is really open. On this polar face the layers' polarisation gives them fields. The barriers are the steps at the interfaces, without those. In the first layer, the small cell lines indium up in a chain, which tends to lift and split its top valence levels. That is why the edges are from larger cells. The splitting and the structures that are shown, the superlattice's too, have the chain, and aren't the random alloy's. The random cells' standard errors are only from the scatter between them, and their edges aren't known to have converged with their size. In the first layer, the highest level of some random cells is a tail state with little of Γ's weight, and their band itself lies lower. The alloy of the second layer has only its small cell. An alloy's small cell can split its top valence bands without any strain, which lifts its valence edge. The small cell also mixes the valleys, so the conduction edge can lie 0.3 eV or more above the cell's lowest level, and is then uncertain by about 0.1. The line-up is the mean over two cuts of the alloy's cell, of which the first is shown. The check against measurements was made without the larger cells, so it doesn't test that step.", "definition": "A barrier is the step in energy that a carrier meets in passing from the first layer into the second, as the mean of the superlattice's two interfaces. For electrons it is the second layer's conduction edge less the first's, and for holes the first layer's valence edge less the second's.", "barriers_eV": {"HSE06": {"electrons": 1.357, "holes": 0.241}, "HSE06 with spin–orbit coupling": {"electrons": 1.357, "holes": 0.238}}, "alignment_as_calculated": "of type I, with both carriers in the first layer, though its smaller barrier is near enough to zero for the method's error to change the type", "fields_along_0001_in_the_superlattices_layers_MV_per_cm": [-5.4, 6.3], "first_layer": {"material": "In0.3125Al0.6875N", "cell": "one special quasirandom structure of 32 atoms, and 12 random cells of 256 for its edges", "unstrained_a_by_Vegards_law_A": 3.24, "mean_strain_in_plane_percent": -1.79, "strain_along_growth_axis_percent": 1.56, "mean_tensile_stress_in_plane_GPa": -6.6, "mean_bond_lengths_A": {"Al–N": 1.904, "In–N": 2.098}, "band_gap_eV": {"HSE06": 3.202, "HSE06 with spin–orbit coupling": 3.204}, "standard_errors_of_the_random_cells_mean_eV": {"valence_edge": 0.03, "conduction_edge": 0.014, "gap": 0.041}, "small_cells_HSE06_valleys_above_its_own_conduction_edge_eV": {"Γ": [0.0], "U": [1.99, 1.97, 1.98], "K": [2.48], "M": [2.93, 2.83, 2.87]}, "small_cells_r2SCAN_splitting_of_top_two_valence_bands_by_strain_and_its_low_symmetry_eV": 0.048, "small_cells_own_highest_level_above_the_valence_edge_eV": 0.285, "structure_before_relaxing": {"cell_A": [[6.364, 0.0, 0.0], [-3.182, 5.511, 0.0], [0.0, 0.0, 10.517]], "symbols": ["In", "N", "Al", "N", "In", "N", "Al", "N", "In", "N", "Al", "N", "Al", "N", "Al", "N", "Al", "N", "In", "N", "Al", "N", "Al", "N", "In", "N", "Al", "N", "Al", "N", "Al", "N"], "positions_A": [[0.0, 1.837, 1.315], [0.0, 1.837, 3.287], [1.591, 0.919, 3.944], [1.591, 0.919, 0.657], [0.0, 1.837, 6.573], [0.0, 1.837, 8.545], [1.591, 0.919, 9.203], [1.591, 0.919, 5.916], [-1.591, 4.593, 1.315], [-1.591, 4.593, 3.287], [0.0, 3.674, 3.944], [0.0, 3.674, 0.657], [-1.591, 4.593, 6.573], [-1.591, 4.593, 8.545], [0.0, 3.674, 9.203], [0.0, 3.674, 5.916], [3.182, 1.837, 1.315], [3.182, 1.837, 3.287], [4.773, 0.919, 3.944], [4.773, 0.919, 0.657], [3.182, 1.837, 6.573], [3.182, 1.837, 8.545], [4.773, 0.919, 9.203], [4.773, 0.919, 5.916], [1.591, 4.593, 1.315], [1.591, 4.593, 3.287], [3.182, 3.674, 3.944], [3.182, 3.674, 0.657], [1.591, 4.593, 6.573], [1.591, 4.593, 8.545], [3.182, 3.674, 9.203], [3.182, 3.674, 5.916]]}, "structure_after_relaxing": {"cell_A": [[6.364, 0.0, 0.0], [-3.182, 5.511, 0.0], [0.0, 0.0, 10.566]], "symbols": ["In", "N", "Al", "N", "In", "N", "Al", "N", "In", "N", "Al", "N", "Al", "N", "Al", "N", "Al", "N", "In", "N", "Al", "N", "Al", "N", "In", "N", "Al", "N", "Al", "N", "Al", "N"], "positions_A": [[0.009, 1.85, 1.301], [0.125, 1.922, 3.47], [1.629, 0.939, 4.003], [1.72, 0.966, 0.509], [0.05, 1.833, 6.659], [-0.001, 1.821, 8.774], [1.614, 0.907, 9.206], [1.754, 0.856, 5.891], [-1.614, 4.586, 1.371], [-1.599, 4.587, 3.526], [0.012, 3.693, 4.078], [-0.025, 3.708, 0.419], [-1.575, 4.604, 6.581], [-1.602, 4.602, 8.51], [-0.013, 3.692, 9.158], [0.016, 3.816, 5.956], [3.161, 1.853, 1.224], [3.048, 1.931, 3.179], [4.719, 0.939, 4.03], [4.633, 0.986, 0.528], [3.177, 1.831, 6.654], [3.162, 1.834, 8.541], [4.733, 0.914, 9.197], [4.655, 0.846, 6.135], [1.605, 4.571, 1.31], [1.595, 4.445, 3.44], [3.168, 3.646, 4.045], [3.195, 3.531, 0.451], [1.594, 4.579, 6.652], [1.594, 4.582, 8.562], [3.185, 3.658, 9.139], [3.186, 3.655, 5.988]]}}, "second_layer": {"material": "Al0.875Ga0.125N", "cell": "one special quasirandom structure of 32 atoms", "unstrained_a_by_Vegards_law_A": 3.112, "mean_strain_in_plane_percent": 2.25, "strain_along_growth_axis_percent": -1.19, "mean_tensile_stress_in_plane_GPa": 10.2, "mean_bond_lengths_A": {"Al–N": 1.911, "Ga–N": 1.963}, "band_gap_eV": {"HSE06": 4.8, "HSE06 with spin–orbit coupling": 4.799}, "HSE06_valleys_above_conduction_edge_eV": {"Γ": [0.0], "U": [1.2, 1.2, 1.2], "K": [1.54], "M": [1.73, 1.72, 1.73]}, "r2SCAN_splitting_of_top_two_valence_bands_by_strain_and_the_cells_low_symmetry_eV": 0.385, "structure_before_relaxing": {"cell_A": [[6.364, 0.0, 0.0], [-3.182, 5.511, 0.0], [0.0, 0.0, 9.86]], "symbols": ["Al", "N", "Al", "N", "Al", "N", "Al", "N", "Al", "N", "Al", "N", "Al", "N", "Al", "N", "Al", "N", "Al", "N", "Al", "N", "Ga", "N", "Al", "N", "Al", "N", "Ga", "N", "Al", "N"], "positions_A": [[0.0, 1.837, 1.232], [0.0, 1.837, 3.081], [1.591, 0.919, 3.697], [1.591, 0.919, 0.616], [0.0, 1.837, 6.162], [0.0, 1.837, 8.011], [1.591, 0.919, 8.627], [1.591, 0.919, 5.546], [-1.591, 4.593, 1.232], [-1.591, 4.593, 3.081], [0.0, 3.674, 3.697], [0.0, 3.674, 0.616], [-1.591, 4.593, 6.162], [-1.591, 4.593, 8.011], [0.0, 3.674, 8.627], [0.0, 3.674, 5.546], [3.182, 1.837, 1.232], [3.182, 1.837, 3.081], [4.773, 0.919, 3.697], [4.773, 0.919, 0.616], [3.182, 1.837, 6.162], [3.182, 1.837, 8.011], [4.773, 0.919, 8.627], [4.773, 0.919, 5.546], [1.591, 4.593, 1.232], [1.591, 4.593, 3.081], [3.182, 3.674, 3.697], [3.182, 3.674, 0.616], [1.591, 4.593, 6.162], [1.591, 4.593, 8.011], [3.182, 3.674, 8.627], [3.182, 3.674, 5.546]]}, "structure_after_relaxing": {"cell_A": [[6.364, 0.0, 0.0], [-3.182, 5.511, 0.0], [0.0, 0.0, 9.873]], "symbols": ["Al", "N", "Al", "N", "Al", "N", "Al", "N", "Al", "N", "Al", "N", "Al", "N", "Al", "N", "Al", "N", "Al", "N", "Al", "N", "Ga", "N", "Al", "N", "Al", "N", "Ga", "N", "Al", "N"], "positions_A": [[0.007, 1.839, 1.217], [0.006, 1.837, 3.116], [1.591, 0.917, 3.673], [1.591, 0.919, 0.645], [0.003, 1.838, 6.129], [0.036, 1.859, 8.033], [1.591, 0.919, 8.61], [1.591, 0.915, 5.579], [-1.591, 4.594, 1.206], [-1.591, 4.596, 3.106], [-0.004, 3.674, 3.661], [-0.003, 3.672, 0.653], [-1.591, 4.593, 6.14], [-1.591, 4.593, 8.054], [-0.006, 3.672, 8.621], [-0.039, 3.656, 5.559], [3.175, 1.839, 1.217], [3.176, 1.837, 3.116], [4.773, 0.921, 3.658], [4.773, 0.921, 0.711], [3.179, 1.838, 6.129], [3.146, 1.859, 8.033], [4.773, 0.926, 8.623], [4.773, 0.959, 5.562], [1.591, 4.586, 1.213], [1.591, 4.589, 3.117], [3.186, 3.674, 3.661], [3.185, 3.672, 0.653], [1.591, 4.59, 6.132], [1.591, 4.553, 8.09], [3.188, 3.672, 8.621], [3.221, 3.656, 5.559]]}}, "superlattice_before_relaxing": {"cell_A": [[6.364, 0.0, 0.0], [-3.182, 5.511, 0.0], [0.0, 0.0, 30.658]], "symbols": ["In", "N", "Al", "N", "In", "N", "Al", "N", "In", "N", "Al", "N", "Al", "N", "Al", "N", "Al", "N", "In", "N", "Al", "N", "Al", "N", "In", "N", "Al", "N", "Al", "N", "Al", "N", "In", "N", "Al", "N", "In", "N", "Al", "N", "Al", "N", "In", "N", "In", "N", "Al", "N", "Al", "N", "Al", "N", "Al", "N", "Al", "N", "Al", "N", "Al", "N", "Al", "N", "Al", "N", "Al", "N", "Al", "N", "Al", "N", "Ga", "N", "Al", "N", "Al", "N", "Ga", "N", "Al", "N", "Al", "N", "Al", "N", "Al", "N", "Al", "N", "Al", "N", "Al", "N", "Al", "N", "Al", "N"], "positions_A": [[0.009, 1.85, 1.301], [0.125, 1.922, 3.47], [1.629, 0.939, 4.003], [1.72, 0.966, 0.509], [0.05, 1.833, 6.659], [-0.001, 1.821, 8.774], [1.614, 0.907, 9.206], [1.754, 0.856, 5.891], [-1.614, 4.586, 1.371], [-1.599, 4.587, 3.526], [0.012, 3.693, 4.078], [-0.025, 3.708, 0.419], [-1.575, 4.604, 6.581], [-1.602, 4.602, 8.51], [-0.013, 3.692, 9.158], [0.016, 3.816, 5.956], [3.161, 1.853, 1.224], [3.048, 1.931, 3.179], [4.719, 0.939, 4.03], [4.633, 0.986, 0.528], [3.177, 1.831, 6.654], [3.162, 1.834, 8.541], [4.733, 0.914, 9.197], [4.655, 0.846, 6.135], [1.605, 4.571, 1.31], [1.595, 4.445, 3.44], [3.168, 3.646, 4.045], [3.195, 3.531, 0.451], [1.594, 4.579, 6.652], [1.594, 4.582, 8.562], [3.185, 3.658, 9.139], [3.186, 3.655, 5.988], [0.009, 1.85, 11.867], [0.125, 1.922, 14.036], [1.629, 0.939, 14.569], [1.72, 0.966, 11.075], [-1.614, 4.586, 11.937], [-1.599, 4.587, 14.092], [0.012, 3.693, 14.644], [-0.025, 3.708, 10.985], [3.161, 1.853, 11.79], [3.048, 1.931, 13.745], [4.719, 0.939, 14.596], [4.633, 0.986, 11.094], [1.605, 4.571, 11.876], [1.595, 4.445, 14.006], [3.168, 3.646, 14.611], [3.195, 3.531, 11.017], [0.007, 1.839, 17.066], [0.006, 1.837, 18.964], [1.591, 0.917, 19.521], [1.591, 0.919, 16.493], [0.003, 1.838, 21.978], [0.036, 1.859, 23.882], [1.591, 0.919, 24.459], [1.591, 0.915, 21.428], [-1.591, 4.594, 17.054], [-1.591, 4.596, 18.955], [-0.004, 3.674, 19.51], [-0.003, 3.672, 16.502], [-1.591, 4.593, 21.989], [-1.591, 4.593, 23.903], [-0.006, 3.672, 24.47], [-0.039, 3.656, 21.407], [3.175, 1.839, 17.066], [3.176, 1.837, 18.964], [4.773, 0.921, 19.506], [4.773, 0.921, 16.56], [3.179, 1.838, 21.978], [3.146, 1.859, 23.882], [4.773, 0.926, 24.472], [4.773, 0.959, 21.41], [1.591, 4.586, 17.061], [1.591, 4.589, 18.966], [3.186, 3.674, 19.51], [3.185, 3.672, 16.502], [1.591, 4.59, 21.981], [1.591, 4.553, 23.939], [3.188, 3.672, 24.47], [3.221, 3.656, 21.407], [0.007, 1.839, 26.939], [0.006, 1.837, 28.837], [1.591, 0.917, 29.394], [1.591, 0.919, 26.366], [-1.591, 4.594, 26.928], [-1.591, 4.596, 28.828], [-0.004, 3.674, 29.383], [-0.003, 3.672, 26.375], [3.175, 1.839, 26.939], [3.176, 1.837, 28.837], [4.773, 0.921, 29.379], [4.773, 0.921, 26.433], [1.591, 4.586, 26.934], [1.591, 4.589, 28.839], [3.186, 3.674, 29.383], [3.185, 3.672, 26.375]]}, "superlattice_after_relaxing": {"cell_A": [[6.364, 0.0, 0.0], [-3.182, 5.511, 0.0], [0.0, 0.0, 30.658]], "symbols": ["In", "N", "Al", "N", "In", "N", "Al", "N", "In", "N", "Al", "N", "Al", "N", "Al", "N", "Al", "N", "In", "N", "Al", "N", "Al", "N", "In", "N", "Al", "N", "Al", "N", "Al", "N", "In", "N", "Al", "N", "In", "N", "Al", "N", "Al", "N", "In", "N", "In", "N", "Al", "N", "Al", "N", "Al", "N", "Al", "N", "Al", "N", "Al", "N", "Al", "N", "Al", "N", "Al", "N", "Al", "N", "Al", "N", "Al", "N", "Ga", "N", "Al", "N", "Al", "N", "Ga", "N", "Al", "N", "Al", "N", "Al", "N", "Al", "N", "Al", "N", "Al", "N", "Al", "N", "Al", "N", "Al", "N"], "positions_A": [[0.015, 1.842, 1.39], [0.124, 1.917, 3.553], [1.63, 0.931, 4.049], [1.713, 0.977, 0.574], [0.049, 1.833, 6.665], [-0.004, 1.823, 8.786], [1.614, 0.909, 9.198], [1.757, 0.853, 5.935], [-1.603, 4.588, 1.41], [-1.599, 4.583, 3.576], [0.009, 3.694, 4.122], [-0.019, 3.677, 0.487], [-1.578, 4.603, 6.602], [-1.607, 4.604, 8.527], [-0.016, 3.696, 9.147], [0.014, 3.82, 5.999], [3.16, 1.85, 1.285], [3.042, 1.926, 3.239], [4.711, 0.932, 4.064], [4.645, 0.995, 0.609], [3.177, 1.833, 6.674], [3.159, 1.84, 8.557], [4.728, 0.915, 9.187], [4.653, 0.845, 6.173], [1.598, 4.572, 1.357], [1.592, 4.439, 3.494], [3.166, 3.644, 4.08], [3.193, 3.529, 0.553], [1.595, 4.579, 6.67], [1.594, 4.583, 8.579], [3.183, 3.66, 9.142], [3.185, 3.654, 6.022], [0.005, 1.853, 11.808], [0.12, 1.926, 13.966], [1.603, 0.958, 14.538], [1.724, 0.967, 11.064], [-1.614, 4.595, 11.92], [-1.595, 4.6, 14.085], [0.007, 3.673, 14.603], [-0.03, 3.72, 10.973], [3.156, 1.856, 11.773], [3.038, 1.932, 13.73], [4.727, 0.956, 14.544], [4.622, 0.988, 11.085], [1.597, 4.578, 11.855], [1.583, 4.455, 13.993], [3.163, 3.652, 14.555], [3.192, 3.536, 11.024], [0.025, 1.843, 17.083], [0.021, 1.839, 18.961], [1.593, 0.912, 19.532], [1.612, 0.936, 16.453], [0.005, 1.838, 21.968], [0.038, 1.859, 23.853], [1.592, 0.918, 24.438], [1.593, 0.91, 21.415], [-1.589, 4.598, 17.025], [-1.591, 4.598, 18.922], [-0.003, 3.674, 19.511], [0.008, 3.672, 16.493], [-1.587, 4.591, 21.991], [-1.587, 4.59, 23.882], [-0.004, 3.668, 24.46], [-0.039, 3.657, 21.389], [3.173, 1.843, 17.11], [3.17, 1.842, 18.979], [4.78, 0.919, 19.497], [4.773, 0.922, 16.668], [3.184, 1.836, 21.967], [3.149, 1.857, 23.852], [4.776, 0.925, 24.451], [4.777, 0.957, 21.388], [1.599, 4.573, 17.086], [1.598, 4.578, 18.967], [3.193, 3.677, 19.522], [3.182, 3.652, 16.463], [1.592, 4.59, 21.975], [1.591, 4.55, 23.913], [3.189, 3.669, 24.45], [3.227, 3.657, 21.397], [0.005, 1.829, 26.92], [0.0, 1.822, 28.804], [1.605, 0.92, 29.357], [1.589, 0.918, 26.325], [-1.596, 4.596, 26.899], [-1.602, 4.599, 28.781], [-0.007, 3.674, 29.313], [-0.001, 3.669, 26.351], [3.177, 1.836, 26.898], [3.178, 1.833, 28.769], [4.755, 0.928, 29.369], [4.775, 0.919, 26.388], [1.597, 4.59, 26.914], [1.599, 4.598, 28.801], [3.186, 3.656, 29.344], [3.183, 3.671, 26.335]]}, "run_times": ["r²SCAN+rVV10 relaxation of the 32-atom cell in our DFT code (32 atoms): 37 s on 16 vCPUs (Intel Xeon).", "HSE06 levels of the 32-atom cell in our DFT code (32 atoms): 17 s on 16 vCPUs (AMD EPYC).", "r²SCAN+rVV10 relaxation of a random cell of 256 atoms in our DFT code, 12 runs (256 atoms): 102 to 631 s each on 32 vCPUs (AMD EPYC, Intel Xeon).", "HSE06 levels of a random cell of 256 atoms in our DFT code, 6 runs (256 atoms): 110 to 306 s each on 32 vCPUs (AMD EPYC, Intel Xeon).", "HSE06 levels of a random cell of 256 atoms in our DFT code, 6 runs (256 atoms): 15 to 17 s each on one H100."]}